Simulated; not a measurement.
{"formula": "CuCd2GaTe4", "space_group": "I-42m", "property": "effective masses", "method": {"name": "r²SCAN+rVV10 without spin–orbit coupling or phonons, as the bare bands' conductivity masses, averaged over each edge's carriers at 300 K", "program": "The DFT code and BoltzTraP2 26.3.1", "known_error": "In our tests against HSE06 with spin–orbit coupling, r²SCAN's mean masses were 8% off for the electrons of 12 semiconductors and 13% off for the holes of nine, which were mostly too light."}, "notes": ["A carrier's mass is the harmonic mean over directions.", "The distance to the next band is the least at one k-point, among the states within 0.1 eV of the edge.", "Spin–orbit coupling on its heavy atoms can change the masses markedly.", "Spin–orbit coupling splits a degenerate valence top, and can make the holes' density-of-states mass lighter.", "The remaining notes are on the crystal's structure and ground state.", "r²SCAN+rVV10 puts Cu's and Ag's filled d levels too high, so such a compound's gap is typically 0.6 to 1.1 eV too narrow, and can close.", "With spin–orbit coupling a gap in r²SCAN+rVV10 is usually too narrow, so it needn't be nearer the real one than the gap without."], "structure": {"cell": {"a": 6.219, "c": 12.655}, "sites": [["Cu", "2a", 0, 0, 0], ["Cd", "4d", 0, 0.5, 0.25], ["Ga", "2b", 0, 0, 0.5], ["Te", "8i", 0.246, 0.246, 0.1125]], "relaxed_in": "r²SCAN+rVV10", "starting_structure": "a calculated one from the Materials Project"}, "values": {"electron_mass_mₑ": 0.095, "electron_masses_by_direction_mₑ": {"in the ab plane": 0.09, "along c": 0.1}, "electron_density_of_states_mass_mₑ": 0.087, "effective_density_of_conduction_states_at_300_K_per_cm3": 6.5e+17, "conduction_bottom_at": "Γ", "distance_to_the_next_conduction_band_eV": 1.38, "hole_mass_mₑ": 0.62, "hole_masses_by_direction_mₑ": {"in the ab plane": 0.62, "along c": 0.62}, "hole_density_of_states_mass_mₑ": 1.5, "effective_density_of_valence_states_at_300_K_per_cm3": 4.8e+19, "valence_top_at": "Γ", "distance_to_the_next_valence_band_eV": 0.0}, "ground_state": {"method": "r²SCAN+rVV10", "program": "dft", "energy_above_hull_meV_per_atom": 24, "magnetic_order": "none"}, "notes_on_the_results": {"notes": ["Two bands meet at the valence top."]}, "run_times": {"this_property": ["r²SCAN+rVV10 single point with band energies (8 atoms, 5×5×5 k-mesh, bands at 27 k-points): 48 s on 4 vCPUs (Intel Xeon).", "r²SCAN+rVV10 single point with band energies, 5 runs (8 atoms, 5×5×5 k-mesh): from 27 s (bands at 128 k-points) to 79 s (bands at 320 k-points) on 16 vCPUs (AMD EPYC), summing to 3.8 min.", "BoltzTraP2, band interpolation and Boltzmann transport (8 atoms, 4 bands, 624 irreducible k-points): 13 s on 4 vCPUs (AMD EPYC).", "Together these used 65 vCPU-minutes."]}}